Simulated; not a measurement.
{"formula": "Ag7SbTe6", "space_group": "R3", "property": "orbital make-up of the electronic states", "method": {"name": "r²SCAN+rVV10, with Löwdin's projections of the states", "program": "our DFT code", "known_error": "In our tests on 61 crystals, our DFT code and VASP agreed within 0.05 eV on a centre and 1 point on a share nine times in ten, but another choice of orbitals often changes a share by 10 to 60% of itself, and typically moves a centre by 0.1 eV, or by 0.3 for an early metal's d and 0.7 for a metal's p."}, "notes": ["Our DFT code projects the states on free atoms' orbitals, made orthogonal by Löwdin's method, and our own script averages over energy, so counts and shares are approximate.", "A shell's centre is the mean energy of the middle 80% of its filled states, over all its element's atoms, and its marks are the means around their 10% and 90% points. Its count includes its share of the bonds, so a formally empty shell has one too.", "Energies are from the Fermi level, and states are counted down to −12 eV, or −17 for Sb 5s, Sb 5p, Te 5s and Te 5p. A shell may have gaps between its marks, so its centre is a mean and needn't be a level. Weight in a distant band can pull a mark far out, and the centre too.", "Densities of states are of both spins, and are converged to about 5%, except beside narrow peaks and in dips. Those at the Fermi level are averaged over about 0.1 eV, so beside a steep edge they take in its tail.", "The rest of the states lies in shells that aren't named, such as most elements' outer s, or in no orbital, as between the atoms. Most metals' empty p shells aren't projected on, so their neighbours' counts and shares take in part of that weight.", "These states are calculated without spin–orbit coupling, which would split Sb 5p and Te 5p."], "structure": {"cell": {"a": 7.488, "c": 22.611}, "sites": [["Ag", "3a", 0, 0, 0], ["Ag", "9b", 0.0041, 0.3111, 0.531], ["Ag", "9b", 0.0158, 0.6919, 0.8009], ["Sb", "3a", 0, 0, 0.6653], ["Te", "9b", -0.0044, 0.6546, 0.5937], ["Te", "9b", -0.0031, 0.3425, 0.7386]], "relaxed_in": "r²SCAN+rVV10", "starting_structure": "a calculated one from the Alexandria database"}, "values": {"filled_shells": {"Ag 4d": {"electrons_per_atom": 9.9, "centre_eV": -4.29, "lower_mark_eV": -5.2, "upper_mark_eV": -2.9}, "Sb 5s": {"electrons_per_atom": 1.9, "centre_eV": -9.0, "lower_mark_eV": -12.4, "upper_mark_eV": -2.5}, "Sb 5p": {"electrons_per_atom": 2.7, "centre_eV": null, "lower_mark_eV": null, "upper_mark_eV": -1.2}, "Te 5s": {"electrons_per_atom": 1.9, "centre_eV": -11.2, "lower_mark_eV": -12.0, "upper_mark_eV": -6.5}, "Te 5p": {"electrons_per_atom": 4.5, "centre_eV": -2.66, "lower_mark_eV": -5.4, "upper_mark_eV": -0.5}}, "states_at_the_fermi_level_per_eV_per_atom": 0.52, "mean_states_per_eV_per_atom_in_ranges_from_the_fermi_level": {"−1.5 to 0 eV": 0.65, "−0.3 to 0 eV": 0.58, "0 to 0.3 eV": 0.47, "0 to 1.5 eV": 0.14}, "shares_at_the_fermi_level_percent": {"Te 5p": 74, "Ag 4d": 15, "Sb 5s": 3, "Sb 5p": 2, "Te 5s": 1, "the rest": 5}, "states_at_the_fermi_level_per_eV_per_atom_of_its_element": {"Ag 4d": 0.16, "Sb 5s": 0.21, "Sb 5p": 0.14, "Te 5s": 0.01, "Te 5p": 0.9}}, "ground_state": {"method": "r²SCAN+rVV10", "program": "our DFT code", "energy_above_hull_meV_per_atom": 59, "magnetic_order": "none"}, "notes_on_the_results": {"notes": ["Part of Sb 5p lies far down, among the s bands, which pull its lower mark down to −9.5 eV, and can pull its centre too, which comes out at −3.95 eV, so neither is given as a value.", "Within 1.5 eV of the Fermi level the density of states, per eV and atom and averaged over about 0.1 eV, is highest (0.82) at −1.25 eV. Unaveraged, it is under 0.002, as in a gap or a very light band, from about +0.32 to +1.22 eV.", "The remaining notes are on the crystal's structure and ground state.", "The ground state's Fermi level lies about 0.3 eV below a gap of about 1.0 eV, with 2 holes between them for every 14 atoms."]}, "run_times": {"this_property": ["Our DFT code, r²SCAN+rVV10 single point with density of states (14 atoms, 6×6×6 k-mesh, 11×11×11 k-mesh for the density of states): 2.7 min on 16 vCPUs (AMD EPYC)."]}}